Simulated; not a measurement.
{"formula": "Ru2VGe", "space_group": "Fm-3m", "property": "relaxed structure and ground state", "method": {"name": "vdW-DF2", "program": "VASP 6.6.1", "in_general": "The crystal is relaxed with density functional theory in VASP, a plane-wave PAW code, using vdW-DF2, a nonlocal van der Waals functional, with spin. DFT starts from a learned potential's guess (PET-MAD or PET-OMat) where that lies near the starting structure, and from the starting structure too where the guess goes far. A few collinear magnetic orders are tried wherever a moment survives, and the relaxation keeps the starting symmetry unless such an order lowers it. All this is at 0 K, for perfectly ordered crystals, without zero-point energy, spin–orbit coupling or a Hubbard U. VASP gives the energies, forces and stresses, and our own optimiser moves the atoms and the cell, with the stress corrected for the finite cutoff.", "caveats": ["This functional's exchange is a GGA's, which makes a magnetic insulator's gap far too narrow, or closes it. In our test rev-vdW-DF2 gave NiCl₂ 1.0 eV, where HSE06 gave 4.2."]}, "notes": ["This functional's exchange is a GGA's, which makes a magnetic insulator's gap far too narrow, or closes it. In our test rev-vdW-DF2 gave NiCl₂ 1.0 eV, where HSE06 gave 4.2."], "values": {"volume_Å3_per_atom": 14.69, "density_g_per_cm3": 9.2, "formation_energy_eV_per_atom": -0.185, "band_gap_eV": 0.0, "magnetic_order": "ferromagnetic", "net_spin_moment_μB_per_formula_unit": 1.0, "largest_atomic_spin_moment_μB": 0.99}, "structure": {"cell": {"a": 6.172}, "sites": [["Ru", "8c", 0.25, 0.25, 0.25], ["V", "4a", 0, 0, 0], ["Ge", "4b", 0.5, 0.5, 0.5]], "relaxed_in": "vdW-DF2", "starting_structure": "a calculated one from the Materials Project", "before_relaxation": {"space_group": "Fm-3m", "cell": {"a": 5.99}, "sites": [["Ru", "8c", 0.25, 0.25, 0.25], ["V", "4a", 0, 0, 0], ["Ge", "4b", 0.5, 0.5, 0.5]]}}, "notes_on_the_results": {"notes": ["Relaxed Ru₂VGe: space group Fm-3m, 4 atoms in the primitive cell, 14.69 Å³ per atom, 9.20 g/cm³", "Neighbours: Ru has 4 V at 2.67 Å, 4 Ge at 2.67 Å and 6 Ru at 3.09 Å. V has 8 Ru at 2.67 Å and 6 Ge at 3.09 Å. Ge has 8 Ru at 2.67 Å and 6 V at 3.09 Å.", "Formation energy: −0.185 eV per atom, from hcp Ru (space group P6_3/mmc), bcc V (space group Im-3m) and Ge (space group Fd-3m).", "Magnetism: ferromagnetic, with a net moment of 1.00 μB per formula unit (μ₀M = 0.199 T). The moments within atomic spheres, whose radii are about 0.4 of each atom's shortest bond and so grow with it, are Ru −0.05, V 0.99 μB.", "This is the lowest state found from six collinear starts. On the structure relaxed from parallel spins, rougher runs with fewer k-points give the states these energies in meV per V, by the share of V–V pairs that are opposed: parallel, 0; 2/3 at 4.36 Å and none at 6.17 Å, +6.8; 1/3 at 4.36 Å and 1/3 at 6.17 Å, +13.9; 2/3 at 4.36 Å and 1/3 at 6.17 Å, +26. With each relaxed and with the full k-points, the best other state lies 8.0 meV per V higher. The list leaves out further states, from +39 up.", "Band gap (vdW-DF2): none, so it is a metal. The density of states at the Fermi level, averaged over about 0.1 eV, is 0.78 per eV per atom. Its spin polarisation is 99%, in favour of the majority spin. It isn't a half-metal: the minority spin has a gap of 0.12 eV, but the Fermi level lies 0.09 eV below it."]}, "run_times": {"this_calculation": ["The learned potential PET-OMat, first guess at the structure, which DFT may not use (4 atoms): 8 s on 4 vCPUs (Intel Xeon).", "VASP, vdW-DF2 single point, 7 runs: from 24 s (4 atoms, 432 k-points, light settings) to 3.0 min (8 atoms, 864 k-points, spin-polarised) on 16 vCPUs, summing to 8.3 min.", "VASP, vdW-DF2 single point, 2 runs (16 atoms, 128 k-points, spin-polarised, light settings): 3.8 to 4.9 min each on 32 vCPUs (Intel Xeon).", "The learned potential PET-OMat, finite-difference Hessian to precondition DFT's relaxation, 3 runs: from 6 s (8 atoms) to 9 s (4 atoms) on 4 vCPUs (AMD EPYC), summing to 23 s.", "VASP, vdW-DF2 relaxation, 3 runs (spin-polarised): from 1.9 min (4 atoms, 7×7×7 k-mesh, 3 steps) to 8.8 min (8 atoms, 864 k-points, 4 steps) on 16 vCPUs, summing to 14 min.", "VASP, vdW-DF2 single point with band energies (4 atoms, 12×12×12 k-mesh, bands at 81 k-points, spin-polarised): 1.9 min on 16 vCPUs (AMD EPYC).", "Together these used 11 vCPU-hours."]}}